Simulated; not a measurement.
{"formula": "Mo2NiRh9", "space_group": "P-1", "property": "relaxed structure and formation energy", "method": {"name": "r²SCAN", "program": "dft", "known_error": "On alloys and other crystals with few anions or none in our tests, it missed measured formation enthalpies by 0.05 eV per atom and volumes by 1.5% on average. Its competing phases and elements may have used any of our builds. Put on one zero, their energies agreed within 0.13 meV per atom in nine of ten, but about one magnetic run in fifty ended in another state."}, "notes": ["A learned potential took the relaxation's first steps, and DFT finished it. No distortion of lower symmetry was looked for, except any that an order of spins or orbitals brings, so the crystal may be unstable against one.", "The hull is built from a list of measured and predicted phases of these elements, in the same method. Most of those were relaxed by a learned potential and then loosely by DFT, which in a few left the potential's cell as it was.", "In our tests the cohesive energies of 22 transition metals missed by 0.4 eV per atom on average, and a compound carries its elements' errors in proportion.", "The states at the Fermi level are averaged over about 0.1 eV.", "A label such as Rh1 counts that element's sites, in the structure's order.", "The formation energy is relative to bcc Mo, ferromagnetic fcc Ni and fcc Rh.", "Our list of phases has no other structure of this formula, so none was compared."], "values": {"formation_energy_eV_per_atom": -0.099, "energy_above_hull_meV_per_atom": 84, "cohesive_energy_eV_per_atom": 5.51, "band_gap_eV": 0.0, "states_at_fermi_level_per_eV_per_atom": 1.04, "unenhanced_sommerfeld_coefficient_mJ_per_K2_per_mol_of_atoms": 2.45, "density_g_per_cm3": 11.84, "volume_Å3_per_atom": 13.75, "magnetic_order": "none", "dimensions_of_bonding": 3, "is_polar": false, "nearest_neighbours_Å": {"Mo–Rh": 2.6, "Mo–Ni": 2.62, "Rh–Rh": 2.65}, "neighbours": {"Mo": "10 Rh at 2.60 to 2.76 Å, 1 Ni at 2.62 Å and 1 Mo at 2.89 Å [cuboctahedron]", "Ni": "2 Mo at 2.62 Å and 10 Rh (4 at 2.64, 2 at 2.66 and 4 at 2.72 Å) [cuboctahedron]", "Rh1": "8 Rh at 2.65 to 2.70 Å and 4 Mo (2 at 2.74 and 2 at 2.76 Å) [cuboctahedron]", "Rh2 and Rh3": "1 Ni at 2.64 to 2.72 Å, 9 Rh at 2.65 to 2.77 Å and 2 Mo at 2.60 to 2.74 Å [cuboctahedron]", "Rh4": "3 Mo (1 at 2.62, 1 at 2.65 and 1 at 2.68 Å), 1 Ni at 2.66 Å and 8 Rh at 2.66 to 2.73 Å [cuboctahedron]", "Rh5": "1 Mo at 2.62 Å, 2 Ni at 2.64 and 2.72 Å and 9 Rh at 2.65 to 2.77 Å [cuboctahedron]"}, "lowest_mixture_of_other_formulas": [{"formula": "MoRh3", "space_group": "P6_3/mmc", "share_of_atoms": 0.467, "formation_energy_eV_per_atom": -0.262, "structure_is_from": "the Materials Project"}, {"formula": "MoRh8", "space_group": "I4/mmm", "share_of_atoms": 0.45, "formation_energy_eV_per_atom": -0.137, "structure_is_from": "OQMD"}, {"formula": "Ni", "share_of_atoms": 0.083}], "energy_above_that_mixture_meV_per_atom": 84}, "structure": {"cell": {"a": 4.669, "b": 5.99, "c": 6.583, "alpha": 111.33, "beta": 90.42, "gamma": 104.53}, "sites": [["Mo", "2i", 0.0902, 0.7691, 0.5931], ["Ni", "1a", 0, 0, 0], ["Rh", "1h", 0.5, 0.5, 0.5], ["Rh", "2i", 0.1614, 0.4916, 0.1709], ["Rh", "2i", 0.2466, 0.2531, 0.7473], ["Rh", "2i", 0.3266, 0.997, 0.3309], ["Rh", "2i", 0.4099, 0.7537, 0.9148]], "relaxed_in": "r²SCAN", "before_relaxation": {"source": "a calculated one from the Alexandria database", "space_group": "P-1", "cell": {"a": 4.722, "b": 6.065, "c": 6.655, "alpha": 111.32, "beta": 90.3, "gamma": 104.62}, "sites": [["Mo", "2i", 0.0897, 0.767, 0.592], ["Ni", "1a", 0, 0, 0], ["Rh", "1h", 0.5, 0.5, 0.5], ["Rh", "2i", 0.1614, 0.4926, 0.1714], ["Rh", "2i", 0.2466, 0.2525, 0.7472], ["Rh", "2i", 0.3271, 0.9971, 0.3308], ["Rh", "2i", 0.4099, 0.7536, 0.915]]}}, "notes_on_the_results": {"notes": ["No lower state came from starting with parallel or opposed spins."]}, "run_times": {"relaxation_and_ground_state": ["The learned potential PET-OMat, first guess at the structure, which DFT may not use (12 atoms): 8 s on 4 vCPUs (Intel Xeon).", "r²SCAN single point (12 atoms, 60 k-points, spin-polarised): 47 s on 4 vCPUs (Intel Xeon).", "r²SCAN single point, 20 runs: from 12 s (12 atoms, 216 k-points, spin-polarised, light settings) to 87 s (24 atoms, 120 k-points, spin-polarised, light settings) on 16 vCPUs, summing to 11 min.", "r²SCAN relaxation, 2 runs (12 atoms): 19 s (576 k-points, 3 steps) and 22 s (240 k-points, 6 steps) on 16 vCPUs.", "r²SCAN single point with band energies (12 atoms, 294 k-points, bands at 664 k-points): 16 s on 16 vCPUs (AMD EPYC).", "Together these used 3.2 vCPU-hours."]}}